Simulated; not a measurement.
{"formula": "Zr3CoRu2", "space_group": "P4/mmm", "property": "vacancy", "of": {"defect": "Zr vacancy", "site": ["Zr", "2g", 0, 0, 0.3362], "ends_as": "Co on Zr's site beside a vacancy of Co", "charge": 0}, "method": {"name": "r²SCAN supercell, relaxed in a fixed cell", "program": "dft", "known_error": "In 25 pure metals the vacancy's energy was 0.3 eV from the measured one on average and up to 1.1 eV off; no alloy or metallic compound was checked, and of magnetic compounds only two oxides, whose O vacancies were 0.3 and 0.9 eV too high."}, "notes": ["It is in a ferromagnetic supercell of 54 atoms that repeats every 9.7 Å.", "In the compound the chemical potential of Zr is at most its element's, and wherever it is lower, the vacancy costs less by as much.", "An element's sites are numbered in the order in which the structure lists them.", "The remaining notes are on the crystal's structure and ground state.", "r²SCAN puts the magnetic metals Cr, Fe and Co too low in energy beside many of their compounds, so one that has been made can seem unstable, most of all where that element is among its competing phases.", "r²SCAN can give a metal moments that are too large, or that the real one lacks, and can choose the wrong order."], "structure": {"cell": {"a": 3.239, "c": 9.767}, "sites": [["Zr", "1a", 0, 0, 0], ["Zr", "2g", 0, 0, 0.3362], ["Co", "1d", 0.5, 0.5, 0.5], ["Ru", "2h", 0.5, 0.5, 0.1673]], "relaxed_in": "r²SCAN", "starting_structure": "a calculated one from the Alexandria database"}, "values": {"formation_energy_with_its_atom_put_in_its_element_eV": 3.24, "the_same_with_no_atom_moved_eV": 4.2, "element_as": "ω-Zr (space group P6/mmm, lower in r²SCAN than its usual form)", "change_of_net_moment_muB": -0.6}, "ground_state": {"method": "r²SCAN", "program": "dft", "energy_above_hull_meV_per_atom": 9, "magnetic_order": "ferromagnetic"}, "notes_on_the_results": {"notes": ["Of the sites that DFT relaxed, the cheapest is Zr2.", "Relaxing moves the nearest atoms: 4 Co by between 2.72 Å inwards and 0.03 Å outwards; 4 Ru by under 0.01 Å on average; 6 Zr by 0.07 to 0.19 Å inwards. One Co atom moves into the empty site and leaves its own, so the defect is an antisite beside a vacancy of Co. The distances that shorten by 0.4 Å or more, to under 3.6 Å, are 2 Co–Zr from 5.37 to 3.13 Å, 1 Co–Ru from 5.62 to 2.84 Å, 2 Co–Ru from 4.59 to 2.84 Å, 1 Co–Co from 4.58 to 2.70 Å, 1 Co–Zr from 5.39 to 3.27 Å and 2 Co–Co from 3.24 to 2.79 Å.", "A learned potential (PET-OMat) gave DFT its first guesses. It also pushed the atoms around this vacancy to look for other minima, and the lowest that it reached in that way led DFT to the form that counts. Such a search can miss a still lower one. Also relaxed: Zr2 from its first guess, 0.36 eV higher (its largest move is Zr's 0.15 Å); Zr1, 0.54 eV higher (its largest move is Zr's 0.12 Å). That comparison is only on the relaxation's coarser k-points."]}, "run_times": {"this_property": ["The learned potential PET-OMat, relaxations of a supercell with a vacancy (53 atoms, 2 defect positions): 31 s on 16 vCPUs (AMD EPYC).", "r²SCAN relaxation in a fixed cell, 4 runs (3×3×3 k-mesh, spin-polarised): from 69 s (53 atoms, 4 steps) to 4.4 min (54 atoms, 4 steps) on 16 vCPUs (Intel Xeon), summing to 11 min.", "r²SCAN single point, 2 runs (6 atoms, spin-polarised): 13 s (243 k-points) and 63 s (1,350 k-points) on 4 vCPUs (Intel Xeon).", "r²SCAN single point, 3 runs (53 atoms, spin-polarised): from 36 s (3×3×3 k-mesh) to 13 min (150 k-points) on 16 vCPUs (Intel Xeon), summing to 16 min.", "Together these used 7.4 vCPU-hours.", "Its runs, timed or not, include those on the perfect crystal, but not any shared ones behind its element's energy."]}}